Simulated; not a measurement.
{"formula": "La4As3Te", "space_group": "Pmmm", "property": "plasma frequency and Fermi velocity", "method": {"name": "r²SCAN+rVV10", "program": "The DFT code and BoltzTraP2 26.3.1", "known_error": "In our tests on 28 metals, its plasma frequencies missed the measured ones by 13% in the median and were mostly too high, most of all in the magnets Fe and FeSn, at 1.7 and 2.6 times the measured."}, "notes": ["BoltzTraP2 interpolated the bands from 384 irreducible k-points. The sums over the Fermi surface are at 300 K, without spin–orbit coupling. The plasma frequency is Drude's, unscreened. All electrons are taken to have one mean free path λ, which isn't calculated. Correlations that make electrons heavier are left out."], "structure": {"cell": {"a": 4.398, "b": 6.25, "c": 8.865}, "sites": [["La", "1a", 0, 0, 0], ["La", "1c", 0, 0, 0.5], ["La", "2t", 0.5, 0.5, 0.2317], ["As", "1e", 0, 0.5, 0], ["As", "2s", 0.5, 0, 0.2512], ["Te", "1g", 0, 0.5, 0.5]], "relaxed_in": "r²SCAN+rVV10", "starting_structure": "a calculated one from the Alexandria database"}, "values": {"plasma_frequency_eV": 3.15, "rms_fermi_velocity_1e5_m_per_s": 6.51, "resistivity_times_mean_free_path_1e-16_ohm_m2": 33.0, "lowest_plasma_frequency_eV": 2.95, "highest_plasma_frequency_eV": 3.32, "resistivity_times_mean_free_path_along_best_axis_1e-16_ohm_m2": 30.5, "resistivity_times_mean_free_path_along_worst_axis_1e-16_ohm_m2": 36.1}, "ground_state": {"method": "r²SCAN+rVV10", "program": "dft", "energy_above_hull_meV_per_atom": 19, "magnetic_order": "none"}, "notes_on_the_results": {"notes": ["The plasma frequency is 3.32 eV along a, 3.17 along b and 2.95 along c, with a root mean square of 3.15. On their own k-mesh, these sums have 0.27 states per eV and atom at the Fermi level.", "The resistivity times λ is 30.5 × 10⁻¹⁶ Ω m² along a, 33.0 along b and 36.1 along c, with a harmonic mean of 33.0."]}, "run_times": {"this_property": ["r²SCAN+rVV10 single point with band energies, 5 runs (8 atoms, 200 k-points): from 14 s (bands at 162 k-points) to 20 s (bands at 320 k-points) on 16 vCPUs (AMD EPYC), summing to 89 s.", "BoltzTraP2, band interpolation and Boltzmann transport, 3 runs (8 atoms, 4 bands): from 4 s (69 irreducible k-points) to 5 s (384 irreducible k-points) on 4 vCPUs (AMD EPYC), summing to 14 s.", "Together these used 25 vCPU-minutes."]}}